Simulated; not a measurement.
{"formula": "SrO", "space_group": "Fm-3m", "property": "the elastic constants, and the bulk, shear and Young's moduli", "method": {"name": "small strains, starting from the crystal as relaxed in AM05", "program": "VASP 6.6.1", "run_in": "AM05", "as_run": ["VASP strained the relaxed crystal, in AM05."], "in_general": "The cell is strained slightly along each independent direction, its atoms are relaxed, and the elastic constants are read from the stresses, in the ground state's own method and magnetic order. The moduli are Hill's means for a dense polycrystal at 0 K. They say how a perfect crystal gives at first, and nothing of when it yields or breaks. Our DFT code, VASP or ABINIT gives the forces and stresses, and our own scripts fit the constants to them. Outside our DFT code they also relax the atoms, and they correct VASP's stress for its cutoff."}, "notes": ["VASP strained the relaxed crystal, in AM05."], "values": {"bulk_modulus_in_GPa": 90, "shear_modulus_in_GPa": 58, "Young's_modulus_in_GPa": 143}, "structure": {"cell": {"a": 5.142}, "sites": [["Sr", "4a", 0, 0, 0], ["O", "4b", 0.5, 0.5, 0.5]], "relaxed_in": "AM05", "starting_structure": "a measured one from the Crystallography Open Database"}, "notes_on_the_results": {"notes": ["Elastic constants in GPa (atoms relaxed under strains of about 1%): C₁₁ = 173, C₁₂ = 47.9, C₄₄ = 55.0.", "A polycrystal, by Hill's mean: bulk modulus 89.5 GPa, shear modulus 57.8 GPa, Young's modulus 143 GPa, Poisson's ratio 0.23."]}, "run_times": {"this_calculation": ["The learned potential PET-OMat, finite-difference Hessian to precondition DFT's relaxation, 2 runs (2 atoms): 1 s each on 4 vCPUs (AMD EPYC).", "VASP, AM05 relaxation in a fixed cell for the elastic constants, 2 runs (2 atoms, 8×8×8 k-mesh, 1 step): 15 to 21 s each on 16 vCPUs.", "Together these used 9.7 vCPU-minutes."]}}